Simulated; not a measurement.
{"formula": "YZrPSe", "space_group": "R3m", "property": "plasma frequency and Fermi velocity", "method": {"name": "r²SCAN", "program": "The DFT code and BoltzTraP2 26.3.1", "known_error": "In our tests on 28 metals, its plasma frequencies missed the measured ones by 13% in the median and were mostly too high, most of all in the magnets Fe and FeSn, at 1.7 and 2.6 times the measured."}, "notes": ["BoltzTraP2 interpolated the bands from 663 irreducible k-points. The sums over the Fermi surface are at 300 K, without spin–orbit coupling. The plasma frequency is Drude's, unscreened. All electrons are taken to have one mean free path λ, which isn't calculated. Correlations that make electrons heavier are left out."], "values": {"plasma_frequency_eV": 2.15, "rms_fermi_velocity_1e5_m_per_s": 3.66, "resistivity_times_mean_free_path_1e-16_ohm_m2": 44.2, "lowest_plasma_frequency_eV": 1.37, "highest_plasma_frequency_eV": 2.45, "resistivity_times_mean_free_path_along_best_axis_1e-16_ohm_m2": 35.4, "resistivity_times_mean_free_path_along_worst_axis_1e-16_ohm_m2": 88.4}, "structure": {"cell": {"a": 3.831, "c": 20.298}, "sites": [["Y", "3a", 0, 0, 0], ["Zr", "3a", 0, 0, 0.1883], ["P", "3a", 0, 0, 0.5878], ["Se", "3a", 0, 0, 0.7662]], "relaxed_in": "r²SCAN", "starting_structure": "a calculated one from the Alexandria database"}, "ground_state": {"method": "r²SCAN", "program": "dft", "energy_above_hull_meV_per_atom": 100, "magnetic_order": "none"}, "notes_on_the_results": {"notes": ["The plasma frequency is 2.45 eV in the ab plane and 1.37 along c, with a root mean square of 2.15. On their own k-mesh, these sums have 0.28 states per eV and atom at the Fermi level.", "The resistivity times λ is 35.4 × 10⁻¹⁶ Ω m² in the ab plane and 88.4 along c, with a harmonic mean of 44.2."]}, "run_times": {"this_property": ["r²SCAN single point with band energies, 4 runs (4 atoms, 500 k-points): from 12 s (bands at 98 k-points) to 26 s (bands at 320 k-points) on 4 vCPUs (Intel Xeon), summing to 77 s.", "r²SCAN single point with band energies (4 atoms, 500 k-points, bands at 663 k-points): 22 s on 16 vCPUs (Intel Xeon).", "BoltzTraP2, band interpolation and Boltzmann transport, 3 runs (4 atoms, 3 bands): from 2 s (98 irreducible k-points) to 7 s (663 irreducible k-points) on 4 vCPUs (AMD EPYC), summing to 12 s.", "Together these used 12 vCPU-minutes."]}}